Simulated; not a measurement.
{"formula": "Co4ZnGe2", "space_group": "R-3m", "property": "plasma frequency and Fermi velocity", "method": {"name": "r²SCAN", "program": "The DFT code and BoltzTraP2 26.3.1", "known_error": "In our tests on 28 metals, its plasma frequencies missed the measured ones by 13% in the median and were mostly too high, most of all in the magnets Fe and FeSn, at 1.7 and 2.6 times the measured."}, "notes": ["BoltzTraP2 interpolated the bands from 2403 irreducible k-points. The sums over the Fermi surface are at 300 K, without spin–orbit coupling, averaged over magnetic domains. The plasma frequency is Drude's, unscreened. All electrons are taken to have one mean free path λ, which isn't calculated. Correlations that make electrons heavier are left out.", "These are the figures of the magnetic order that is given, and can change much with that order.", "The remaining notes are on the crystal's structure and ground state.", "r²SCAN puts the magnetic metals Cr, Fe and Co too low in energy beside many of their compounds, so one that has been made can seem unstable, most of all where that element is among its competing phases."], "caution": "The crystal's structure or ground state is in some doubt; see the notes after the results.", "structure": {"cell": {"a": 3.919, "c": 19.288}, "sites": [["Co", "6c", 0, 0, 0.1258], ["Co", "6c", 0, 0, 0.3767], ["Zn", "3a", 0, 0, 0], ["Ge", "6c", 0, 0, 0.2456]], "relaxed_in": "r²SCAN", "starting_structure": "a calculated one from the Alexandria database"}, "values": {"plasma_frequency_eV": 4.08, "rms_fermi_velocity_1e5_m_per_s": 4.28, "resistivity_times_mean_free_path_1e-16_ohm_m2": 13.2, "lowest_plasma_frequency_eV": 3.94, "highest_plasma_frequency_eV": 4.15, "resistivity_times_mean_free_path_along_best_axis_1e-16_ohm_m2": 12.8, "resistivity_times_mean_free_path_along_worst_axis_1e-16_ohm_m2": 14.2}, "ground_state": {"method": "r²SCAN", "program": "dft", "energy_above_hull_meV_per_atom": 177, "magnetic_order": "antiferromagnetic"}, "notes_on_the_results": {"notes": ["The plasma frequency is 4.15 eV in the ab plane and 3.94 along c, with a root mean square of 4.08. On their own k-mesh, these sums have 0.43 states per eV and atom at the Fermi level.", "The resistivity times λ is 12.8 × 10⁻¹⁶ Ω m² in the ab plane and 14.2 along c, with a harmonic mean of 13.2.", "The remaining notes are on the crystal's structure and ground state.", "DFT often gives a metal weak moments that the real one lacks, so this one's may not be real."]}, "run_times": {"this_property": ["r²SCAN single point with band energies, 12 runs (14 atoms, 800 k-points, spin-polarised): from 38 s (bands at 480 k-points) to 2.4 min (bands at 320 k-points) on 16 vCPUs, summing to 16 min.", "BoltzTraP2, band interpolation and Boltzmann transport, 4 runs (14 atoms, 20 bands): from 10 s (126 irreducible k-points) to 58 s (2,403 irreducible k-points) on 4 vCPUs (AMD EPYC), summing to 95 s.", "Together these used 4.5 vCPU-hours."]}}